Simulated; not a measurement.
{"formula": "Ag3InF8", "space_group": "P1", "property": "magnetic ordering temperature, exchange couplings and magnons", "method": {"name": "r²SCAN fit to collinear orders' energies, with a classical Monte Carlo", "program": "The DFT code and UppASD 6.0.2", "known_error": "Our tests had too few crystals with such spins to give its error."}, "notes": ["The couplings are from the energies of collinear orders, with the relaxed crystal held. 23 runs were made, in cells of up to 48 atoms. The k-meshes have 24 to 60 points.", "The magnons are from linear spin-wave theory without anisotropy.", "The Curie–Weiss temperature is much rougher than an ordering temperature, and can have the wrong sign where couplings compete.", "A coupling's neighbours are the number of such pairs that an atom of its first site has, on average.", "With the same couplings, quantum spins S would have mean-field and Curie–Weiss temperatures (S + 1)/S times as large as these classical ones.", "An element's sites are numbered as they come in the structure.", "The remaining notes are on the crystal's structure and ground state.", "r²SCAN can choose the wrong magnetic order, or give one to a crystal that really has none."], "caution": "Some of these results are doubtful; see the notes after them.", "values": {"neel_temperature_K": 46, "mean_field_temperature_K": 83, "curie_weiss_temperature_K": 13, "model_keeps_the_order": true, "magnon_bandwidth_meV": 64, "fastest_magnon_speed_km_per_s": 7.0, "slowest_magnon_speed_km_per_s": 2.4, "mean_spins_with_what_they_induce_μB": {"Ag2": 1.0, "Ag3": 1.0}, "chief_couplings": [{"pair": "Ag2–Ag3", "distance_Å": 3.47, "neighbours": 1, "spins": "parallel", "J_meV": 4.67}, {"pair": "Ag2–Ag3", "distance_Å": 3.52, "neighbours": 1, "spins": "parallel", "J_meV": 5.85}, {"pair": "Ag2–Ag3", "distance_Å": 5.13, "neighbours": 1, "spins": "opposed", "J_meV": 0.81}, {"pair": "Ag2–Ag3", "distance_Å": 5.89, "neighbours": 1, "spins": "opposed", "J_meV": 0.59}, {"pair": "Ag2–Ag3", "distance_Å": 6.04, "neighbours": 1, "spins": "opposed", "J_meV": 0.49}, {"pair": "Ag3–Ag3", "distance_Å": 5.51, "neighbours": 2, "spins": "opposed", "J_meV": -4.47}, {"pair": "Ag3–Ag3", "distance_Å": 6.14, "neighbours": 2, "spins": "opposed", "J_meV": 0.51}, {"pair": "Ag3–Ag3", "distance_Å": 6.74, "neighbours": 2, "spins": "opposed", "J_meV": -5.09}]}, "structure": {"cell": {"a": 5.51, "b": 6.142, "c": 6.743, "alpha": 88.45, "beta": 87.12, "gamma": 63.69}, "sites": [["Ag", "1a", 0, 0, 0], ["Ag", "1a", 0.0008, 0.4886, 0.2507], ["Ag", "1a", 0.4933, 0.9981, 0.4943], ["In", "1a", 0.9852, 0.5216, 0.7461], ["F", "1a", 0.1884, 0.134, 0.7388], ["F", "1a", 0.2015, 0.1057, 0.2588], ["F", "1a", 0.222, 0.5729, 0.9437], ["F", "1a", 0.2361, 0.4817, 0.491], ["F", "1a", 0.7013, 0.551, 0.553], ["F", "1a", 0.7846, 0.9071, 0.7342], ["F", "1a", 0.7941, 0.4547, 0.0036], ["F", "1a", 0.7974, 0.8773, 0.2523]], "relaxed_in": "r²SCAN", "starting_structure": "a calculated one from the Alexandria database"}, "ground_state": {"method": "r²SCAN", "program": "dft", "energy_above_hull_meV_per_atom": 78, "magnetic_order": "antiferromagnetic"}, "notes_on_the_results": {"notes": ["They are fitted to E = −Σ J e·e over pairs of unit vectors, so a positive J favours parallel spins. There are 16 couplings, out to 7.3 Å, which take in those of longer bonds. Of the couplings, 8 are too small to tell from none, and taken as none. The fit misses the energies by 0.35 meV per spin, where those energies span 19 meV per spin. So large a misfit could hide weak couplings that matter, so the results are rough. Divalent silver is like divalent copper, for which KCuF₃ came out over four times too warm, and it has hardly been tested here.", "All of one atom's couplings add up to: Ag2 +8.63, Ag3 +26.8 meV. In such a sum each counts as positive where it favours this order. In the model, parallel spins lie 7.2 meV per spin above this order, with the structure held.", "In the model this order is stable against every small turn, so no spiral, canting or other order lies lower.", "The remaining notes are on the crystal's structure and ground state.", "The crystal's relaxation began in space group C222 with 12 atoms in the primitive cell, and didn't keep that symmetry.", "Without a U, the gap in r²SCAN of a compound with moments on an open d shell can be several times too narrow."]}, "run_times": {"this_property": ["r²SCAN single point, 23 runs (spin-polarised): from 36 s (24 atoms, 60 k-points) to 2.1 min (48 atoms, 36 k-points) on 16 vCPUs (AMD EPYC), summing to 24 min.", "UppASD, classical Heisenberg Monte Carlo temperature scan with the model's ground state and spin waves (4 spins and 16 couplings per cell, supercells of some thousands of spins): 14 s on 16 vCPUs (Intel Xeon).", "Together these used 6.5 vCPU-hours."]}}